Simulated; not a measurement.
{"formula": "RbMnW2O8", "space_group": "C2/m", "property": "orbital make-up of the electronic states", "method": {"name": "r²SCAN+U (U = 1.7 eV on Mn and 3 eV on W), with Löwdin's projections of the states", "program": "our DFT code", "known_error": "In our tests on eleven compounds of Cr to Ni, VASP's U, which acts on other orbitals than our DFT code's, gave the d states 1 to 9 points more of the valence edge, in one made the lowest empty state another band's, and moved the d states' centre up by up to 0.4 eV and the anion's p down by up to 0.6 in the five where those were compared, while another choice of orbitals often changes a share by 10 to 60% of itself."}, "notes": ["Our DFT code projects the states on free atoms' orbitals, made orthogonal by Löwdin's method, and our own script averages over energy, so counts and shares are approximate.", "A shell's centre is the mean energy of the middle 80% of its filled states, over all its element's atoms, and its marks are the means around their 10% and 90% points. Its count includes its share of the bonds, so a formally empty shell has one too.", "What a shell has below the lowest energy that is counted, as in the 2s bands of N, O and F, is left out, so its count can be short.", "Energies are from the valence-band top, and states are counted down to −12 eV, or −17 for Rb 4p. A shell may have gaps between its marks, so its centre is a mean and needn't be a level. Weight in a distant band can pull a mark far out, and the centre too.", "The U lowers the filled states of the shell that it acts on and raises the empty ones, so these figures depend on its size.", "The shares of the highest filled and the lowest empty state are means over any states that are degenerate with them. Those within 0.3 eV can differ, since a flatter band nearby can outweigh that state.", "The rest of the states lies in shells that aren't named, such as most elements' outer s, or in no orbital, as between the atoms. Most metals' empty p shells aren't projected on, so their neighbours' counts and shares take in part of that weight.", "These states are calculated without spin–orbit coupling, which would split Rb 4p and W 5d.", "The remaining notes are on the crystal's structure and ground state.", "In our tests on oxides, the gap in r²SCAN with a U missed measured ones by 0.5 eV on average, and was about as often too wide as too narrow.", "r²SCAN+U can choose the wrong magnetic order, or give one to a crystal that really has none."], "caution": "The crystal's structure or ground state is in some doubt; see the notes after the results.", "values": {"filled_shells": {"Rb 4p": {"electrons_per_atom": 6.0, "centre_eV": -8.67, "lower_mark_eV": -8.7, "upper_mark_eV": -8.5}, "Mn 3d": {"electrons_per_atom": 4.8, "centre_eV": -3.48, "lower_mark_eV": -5.5, "upper_mark_eV": -0.6}, "W 5d": {"electrons_per_atom": 3.1, "centre_eV": -4.05, "lower_mark_eV": -5.4, "upper_mark_eV": -2.8}, "O 2p": {"electrons_per_atom": 4.9, "centre_eV": -2.68, "lower_mark_eV": -5.1, "upper_mark_eV": -1.0}}, "shares_within_0.3_eV_of_the_valence_band_top_percent": {"Mn 3d": 45, "O 2p": 43, "W 5d": 4, "the rest": 8}, "shares_within_0.3_eV_of_the_conduction_band_bottom_percent": {"Mn 3d": 55, "O 2p": 25, "W 5d": 9, "the rest": 11}, "shares_of_the_highest_filled_state_percent": {"O 2p": 46, "Mn 3d": 43, "W 5d": 4, "the rest": 7}, "shares_of_the_lowest_empty_state_percent": {"Mn 3d": 56, "O 2p": 24, "W 5d": 10, "the rest": 11}}, "structure": {"cell": {"a": 10.09, "b": 5.652, "c": 7.447, "beta": 93.13}, "sites": [["Rb", "2a", 0, 0, 0], ["Mn", "2c", 0, 0, 0.5], ["W", "4i", 0.3395, 0, 0.2675], ["O", "4i", 0.177, 0, 0.3431], ["O", "4i", 0.33, 0, 0.0335], ["O", "8j", 0.072, 0.2369, 0.6598]], "relaxed_in": "r²SCAN+U (U = 1.7 eV on Mn and 3 eV on W)", "starting_structure": "a calculated one from the Open Quantum Materials Database"}, "ground_state": {"method": "r²SCAN+U", "program": "our DFT code", "energy_above_hull_meV_per_atom": 58, "magnetic_order": "antiferromagnetic"}, "notes_on_the_results": {"notes": ["The highest energy at which Rb 4p holds most of the states is −8.61 eV, and the next band begins 2.45 eV above that.", "The remaining notes are on the crystal's structure and ground state.", "The electrons with a U may settle in several states, and this is the lowest that a search found in this cell."]}, "run_times": {"this_property": ["Our DFT code, r²SCAN+U single point with density of states (24 atoms, 45 k-points, 490-point k-mesh for the density of states, spin-polarised): 5.0 min on 16 vCPUs (Intel Xeon)."]}}